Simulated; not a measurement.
{"formula": "La3Ag4Al4", "space_group": "Immm", "property": "optical response and colour of a metal", "method": {"name": "r²SCAN", "program": "dft", "known_error": "In our tests on 21 metals, its reflectance near 633 nm missed the measured one by 4 percentage points in the median, but by 19 to 28 in copper, TiN and AuAl₂, and in an earlier test by 38 in VN."}, "notes": ["The spectrum is that of independent particles, without local fields or spin–orbit coupling. The free electrons' damping isn't calculated, but taken as 0.1 eV. The transitions between bands are smeared by 0.1 eV, and their lifetimes, which would smooth peaks and dips, are left out.", "A reflectance is a flat surface's at normal incidence, and the colour is that of its mirror reflection in daylight. They and ε are means over polarisations. The film is free-standing and has that mean ε, and the sunlight is AM1.5G. The sphere is far smaller than the wavelength, and a value for a range is a mean over photon energy.", "r²SCAN puts the filled d bands of Ag too high, so any transitions from them begin too low, in a true metal by some tenths of an eV. r²SCAN misplaces the f levels of La, so the transitions from or to them are unreliable.", "The lowest plasmon is taken as the first energy at which ε₁ rises through zero with an ε₂ under 2, or under 5 if that zero is sharp. The strongest peak of energy loss can lie far higher. Over 8 eV ε₁ often grazes zero, so the plasmon can be many eV wide, and another zero could have counted. Its energy hasn't been tested against measurement."], "values": {"unscreened_plasma_energy_of_free_electrons_eV": 3.67, "least_unscreened_plasma_energy_over_polarisations_eV": 2.86, "polarisation_of_plasmon_and_onset": "along a", "lowest_plasmon_eV": 11.8, "interband_onset_eV": null, "reflectance_percent": {"450 nm": 46, "550 nm": 50, "633 nm": 50, "650 nm": 50}, "permittivity_at_633_nm": {"ε1": -2.6, "ε2": 11}, "interband_ε2": {"0.5 eV": 87, "0.75 eV": 45, "1 eV": 28, "1.25 eV": 19, "1.5 eV": 13, "2 eV": 11, "3 eV": 6.7, "5 eV": 8.0}, "plasmonic_quality_−ε1/ε2_at_633_nm": 0.23, "colour_CIELAB": {"L*": 76, "a*": -1, "b*": 4, "C*": 4}, "sunlight_absorbed_by_an_opaque_piece_percent": 40, "daylight_through_a_10_nm_film_percent": 37, "width_of_hyperbolic_range_eV": 0.0, "absorption_of_a_small_sphere_in_water_um2_per_um3": {"400 to 700 nm": 28, "700 to 1350 nm": 7.4}, "mean_interband_ε2_from_800_to_2500_nm": 34}, "structure": {"cell": {"a": 4.182, "b": 4.61, "c": 26.96}, "sites": [["La", "2a", 0, 0, 0], ["La", "4j", 0.5, 0, 0.3503], ["Ag", "4i", 0, 0, 0.2525], ["Ag", "4j", 0.5, 0, 0.0975], ["Al", "4i", 0, 0, 0.4505], ["Al", "4j", 0.5, 0, 0.1952]], "relaxed_in": "r²SCAN", "starting_structure": "a calculated one from the Alexandria database"}, "ground_state": {"method": "r²SCAN", "program": "dft", "energy_above_hull_meV_per_atom": 55, "magnetic_order": "none"}, "notes_on_the_results": {"notes": ["The free electrons' plasma energy is 3.67 eV (4.6 along a, 3.3 along b and 2.9 along c). The plasmon is given for light polarised along a, where the crystal conducts best. That polarisation's ε₁ first rises through zero at 3.50 eV, but with an ε₂ of 6.4 that is too damped to count as a plasmon. The lowest zero that is sharp, or has little loss, is the plasmon at 11.80 eV.", "Up to 8 eV, the mean ε₂ of the transitions between bands has a local peak of 9.2 at 4.5 eV. For light polarised along a, the ε₂ of the transitions between bands is already over 1 at 0.3 eV, the lowest energy that is looked at, so no onset is given. A clear window, in which it stays under 1 just above the plasmon, is looked for only where the plasmon lies under 5 eV.", "At 633 nm, depending on the polarisation, it reflects 51% along a, 51% along b and 48% along c, a contrast of 3 points.", "Between 0.5 and 5 eV, a small sphere of it in water absorbs with its most prominent peak at 3.00 eV, where its cross-section for each volume is 44 μm² per μm³ and ε is −1.7 + 5.2i for the polarisation that absorbs most. By 5 eV that cross-section has risen further, to 65. The sphere's plasmon needs ε₁ near −3.5 and a small ε₂.", "From 4.07 eV to 4.65 eV, ε₁ is negative for one polarisation and positive for another, and that is the widest of several such stretches. But to count as hyperbolic it has to be larger in size than ε₂ in both, and no such range is 0.05 eV wide. Within that stretch it comes nearest at 4.54 eV, where ε is −0.99 + 7.6i along a, −0.41 + 10i along b and 1.3 + 10i along c."]}, "run_times": {"this_property": ["r²SCAN single point with independent-particle optics (11 atoms, 256 k-points, 128-point k-mesh for the optics, 173 bands, k·p interpolation between the k-points): 2.3 min on 4 vCPUs (AMD EPYC)."]}}